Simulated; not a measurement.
{"reaction": "[Ce(C₂H₆O₇P₂)(H₂O)₆]⁺ ⇌ [Ce(C₂H₅O₇P₂)(H₂O)₆] + H⁺", "what": "Loss of a proton from Ce(III) with 1 × 1-hydroxyethane-1,1-diphosphonate, at a net charge of +1", "ligand": {"name": "1-hydroxyethane-1,1-diphosphonate", "as_a_neutral_molecule": "C₂H₈O₇P₂", "SMILES_without_its_movable_protons,_and_with_its_donors_numbered": "[O-:1]P([O-:2])(=[O:3])C(C)([O-:7])P([O-:4])([O-:5])=[O:6]"}, "about": "An equilibrium in water at 25 °C and infinite dilution, of the sort that decides what wet etches, cleans and polishes dissolve and keep in solution. A complex here has one central atom, and is given in its lowest form found, with whatever number of bound waters that has. Ions and ligands are crossed to fill series, so many of these species would really precipitate, polymerise or react further, or form too slowly to be seen, and none of that is considered.", "series": ["Loss of a proton from M(III) with 1 × 1-hydroxyethane-1,1-diphosphonate, at a net charge of +1", "Loss of a proton from Ce(III) with 1 × L, at a net charge of +1", "Loss of a proton from Ce(III) with n × 1-hydroxyethane-1,1-diphosphonate, at a net charge of +3 − 2n", "Loss of a proton from Ce(III) with 1 × 1-hydroxyethane-1,1-diphosphonate, at a net charge of q"], "method": {"solvent": "There are two models of the water, both inside a continuum. The fuller one gives each solute 12 explicit outer waters, beyond any that are bound to its centre. The other has no outer waters. The continuum has no hydrogen bonds, and hydrates small or highly charged ions too weakly, so without outer waters a reaction that neutralises charge is often too favourable by many powers of ten.", "structures": "The learned potential OrbMol-v2, with a cheap continuum and corrections from DFT, searched the number of bound waters, the donors, the protons' places, the shape and the conformation. The lowest forms were then relaxed in B3LYP-D4 by PySCF, in C-PCM water with SMD's radii, with def2-SVP on H to F, def2-TZVP on heavier atoms (less the main groups' f functions), and diffuse functions on N, chalcogens and halogens. They were ranked by their free energy in ωB97M-V, the main method, less 8 kJ/mol for each bound water, which is our estimate of its gain from outer waters. The lowest was given outer waters, as were any close second and any likely form with one or two more bound waters, which may last only among outer ones. The lowest of those was then taken, by that method and the potential's vibrations, or by DFT's own where those were in doubt. It's used in every method. The model with no outer waters uses the form from which that cluster was begun, which needn't be its own lowest. Except under its clusters, a species is described below as it is with no outer waters.", "outer_waters": "The learned potential searched about 250 arrangements of the outer waters on that form, and B3LYP-D4 relaxed the whole of the likeliest cluster in which the solute keeps its protons and ligands. Its vibrations are from one-sided differences of DFT's forces, less the potential's estimate of their anharmonic error. A solute X has the chemical potential of X(H₂O)₁₂, less that of (H₂O)₁₂ at a twelfth of the liquid's concentration. One minimum so stands for the liquid's many arrangements. Bound waters may come off as it relaxes, which leaves more than 12 outer ones, and those further ones are subtracted at water's own chemical potential. The solute's conformation isn't searched again among the waters, so it may keep an inner hydrogen bond that they would really open. A free ligand, or an ion with only water's ligands, usually has the mean of two or three independent searches. Any CCSD(T) value with outer waters is ωB97M-V's, plus what CCSD(T) changes in the reaction without them, in which each proton is for this counted as H₃O⁺ less H₂O. There is none if a species has another form among the waters.", "free_energies": "All methods share the terms for nuclear motion: a rigid rotor with B3LYP-D4's unscaled harmonic vibrations, from differences of its forces, with Grimme's free-rotor entropy for modes under about 100 cm⁻¹. Small imaginary wavenumbers, which waters' nearly free turns often give, count as real. The terms include the spin's multiplicity and the symmetry number, which for a complex and its clusters is that of its donors on the nearest ideal polyhedron, halved if it's chiral and its ligand isn't. A linear complex has the whole molecule's, if that is larger. Other forms, conformers and orbital degeneracy aren't counted. Solutes are at 1 mol/L, and water is the pure liquid.", "stand_ins": "So it searched again, with a closed-shell element standing in for the centre, for the forms and outer waters of [Ce(C₂H₆O₇P₂)(H₂O)₆]⁺, and for the forms and outer waters of [Ce(C₂H₅O₇P₂)(H₂O)₆]. DFT relaxed both results with the real element, and the second was taken if it was clearly lower or a new form.", "energies": "Final energies are single points by PySCF, in the def2-TZVPD basis with density fitting, in SMD's continuum of water at 25 °C, with SMD18's radii for Br and I and at least 2 Å for each metal. Elements past Kr have def2's scalar-relativistic core potentials, and there is no other relativity, no spin–orbit coupling and no counterpoise correction. The second continuum is C-PCM, with 1.2 times the van der Waals radii (1.32 Å for H, and at least 2.4 Å for metals) and no surface tensions. The values in a vacuum are on the same structures. There most ions with two or more negative charges don't bind their last electrons, which only the basis holds in. Ce has def2-TZVP, with no diffuse functions. Open shells are unrestricted. Several fillings of the centre's open shell were tried where its levels lie close. ", "water": "With outer waters, a water molecule's chemical potential is the step from (H₂O)₁₂ to (H₂O)₁₃, by the means of about 16 searches of each. Without them, it's that of one molecule in the continuum, at 55.34 mol/L.", "protons": "With outer waters, the proton's chemical potential is calculated, as the step from (H₂O)₁₂ to H⁺(H₂O)₁₂. Without them it isn't calculated: its hydration free energy is −1112.5 kJ/mol, which Tissandier and colleagues derived from measurements (as given by Kelly, Cramer and Truhlar, J. Phys. Chem. B 111, 408).", "properties": "Charges, spins and Wiberg's bond orders are of ωB97M-V's orbitals in SMD, in intrinsic atomic orbitals that are built on the free atoms' Hartree–Fock orbitals. The frontier levels are that calculation's too, where the lowest empty one is often a diffuse state, and the dipole is about the centre of mass.", "tests": "Of 464 species that were searched again with twice the starts, 13 came out over 14 kJ/mol lower with outer waters, which is 2.5 powers of ten in a constant, and 13 as much higher. The largest fall was 25 kJ/mol. Of 925 searches of outer waters on ions that had several, 1 ended over 25 kJ/mol above their middle one, or the lower of two. Such a stray is left out, but wouldn't be noticed in a complex with a ligand, which nearly always has only one. In 189 reactions with no outer waters, ωB97M-V/def2-QZVPPD was 2.9 kJ/mol from the main method on average (4.2% of their free energies' mean size). In 189 reactions with no outer waters, ωB97M-V by Psi4 was 0.9 kJ/mol from the main method on average (1.3% of their free energies' mean size).", "runs": "The runs below include those on rival forms, whose warnings needn't apply to the forms that are used."}, "results": [{"model": "with 12 outer waters", "equation": "[Ce(C₂H₆O₇P₂)(H₂O)₆]⁺ ⇌ [Ce(C₂H₅O₇P₂)(H₂O)₆] + H⁺", "known_error": "Against 183 pKa values of complexes and oxoacids that were measured, or follow from measured constants, ωB97M-V's values with 12 outer waters were 1.6 powers of ten off on average (26% of their mean size), with a mean error of −0.3. The other methods' average misses were: PBE0-D3(BJ) 2.2, r²SCAN-D4 2.6, CCSD(T) 2.1 (on 81). Between like-charged cases that differ only in the ion or the ligand, the 1548 changes were off by 55% of their measured mean size, and 90% of the 1221 of a power of ten or more had the right sign. Within one oxidation state, the 563 changes were off by 80% of their measured mean size, and 85% of the 362 of a power of ten or more had the right sign. The check of ωB97M-V, whose marks were 2 powers of ten, 50% and 85%, was missed. For the 50 with this case's charges, the mean error was −0.1, with a standard deviation of 2.5. For the 4 with this ligand, the mean error was +0.4. Too few have this ion to give an error for those.", "scatter": "Independent searches of one solute's outer waters scatter by about 6 kJ/mol, which here is a standard deviation of about 1.4 in the value.", "pKa": {"ωB97M-V": 7.3, "PBE0-D3(BJ)": 3.4, "r²SCAN-D4": 4.1}, "agreement": "The 3 methods agree in sign, and span 3.9, or 53% of ωB97M-V's value. They share the structures and the model of the water, whose errors aren't in that spread."}, {"model": "with no outer waters", "equation": "[Ce(C₂H₆O₇P₂)(H₂O)₆]⁺ ⇌ [Ce(C₂H₅O₇P₂)(H₂O)₆] + H⁺", "known_error": "Against 184 pKa values of complexes and oxoacids that were measured, or follow from measured constants, ωB97M-V's values with no outer waters were 3.7 powers of ten off on average (61% of their mean size), with a mean error of −1.6. The other methods' average misses were: PBE0-D3(BJ) 3.7, r²SCAN-D4 3.6, LC-ωPBE-D3(BJ) 3.8, CCSD(T) 4.3 (on 98). Between like-charged cases that differ only in the ion or the ligand, the 1583 changes were off by 91% of their measured mean size, and 87% of the 1256 of a power of ten or more had the right sign. Within one oxidation state, the 564 changes were off by 118% of their measured mean size, and 85% of the 363 of a power of ten or more had the right sign. The check of ωB97M-V, whose marks were 2 powers of ten, 50% and 85%, was missed. For the 50 with this case's charges, the mean error was −2.6, with a standard deviation of 3.1. For the 4 with this ligand, the mean error was +0.4. Too few have this ion to give an error for those.", "pKa": {"ωB97M-V": 2.4, "PBE0-D3(BJ)": 3.6, "r²SCAN-D4": 2.4, "LC-ωPBE-D3(BJ)": 4.5}, "agreement": "The 4 methods agree in sign, and span 2.1, or 88% of ωB97M-V's value. They share the structures and the model of the water, whose errors aren't in that spread.", "in_another_continuum": {"ωB97M-V in C-PCM": 3.8}}], "free_energy's_parts_kJ_per_mol": {"ωB97M-V energy in a vacuum": 1055.4, "ωB97M-V SMD solvation": 109.0, "the protons' cited hydration": -1112.5, "B3LYP-D4 nuclear motion, with spin and symmetry": -38.0, "total with no outer waters": 14.0, "ωB97M-V change to the model with outer waters": 27.9, "total with 12 outer waters": 41.9}, "species": [{"species": "[Ce(C₂H₆O₇P₂)(H₂O)₆]⁺", "spin": "doublet", "spins_tried": ["doublet"], "ωB97M-V_⟨S²⟩": 0.75, "coordination_number": 9, "shape": "capped square antiprismatic", "bonds_to_the_centre": [{"donor": "phosphoryl O of C₂H₆O₇P₂", "B3LYP-D4_lengths_Å": [2.451, 2.49], "ωB97M-V_bond_orders": [0.45, 0.4]}, {"donor": "alcohol OH of C₂H₆O₇P₂", "B3LYP-D4_lengths_Å": [2.711], "ωB97M-V_bond_orders": [0.23]}, {"donor": "H₂O", "B3LYP-D4_lengths_Å": [2.598, 2.602, 2.628, 2.633, 2.635, 2.642], "ωB97M-V_bond_orders": [0.29, 0.28, 0.27, 0.27, 0.27, 0.27]}], "ωB97M-V_charges_e": {"Ce": 1.42, "C₂H₆O₇P₂": -1.33, "H₂O, on average": 0.15}, "ωB97M-V_spin_on_the_centre": 1.01, "the_ligands'_movable_protons_are_on": {"phosphoryl O": 2, "alcohol O, bound to the centre": 1}, "most_positive_proton": {"on": "O", "ωB97M-V_charge_e": 0.432, "B3LYP-D4_bond_length_Å": 0.973}, "ωB97M-V_levels_eV": {"highest filled": -8.949, "lowest empty": 0.299}, "ωB97M-V_dipole_D": 33.43, "ωB97M-V_SMD_solvation_energy_kJ_per_mol": -592.0, "B3LYP-D4_zero_point_energy_kJ_per_mol": 655.9, "symmetry_number": 1, "searched": {"relaxations by the learned potential": 924, "constitutions ranked by DFT": 101, "forms that DFT began to relax": 28}, "other_forms": [{"form": "[Ce(C₂H₆O₇P₂)(H₂O)₆]⁺", "spin": "doublet", "shape": "square antiprismatic", "donors": {"phosphoryl O of C₂H₆O₇P₂": 2, "H₂O": 6}, "the_ligands'_movable_protons_are_on": {"phosphoryl O": 2, "alcohol O": 1}, "free_energy_above_it_with_no_outer_waters_kJ_per_mol": {"ωB97M-V": 1.5, "PBE0-D3(BJ)": -5.2, "r²SCAN-D4": -4.3, "LC-ωPBE-D3(BJ)": 0.7}}, {"form": "[Ce(C₂H₆O₇P₂)(H₂O)₅]⁺", "spin": "doublet", "shape": "capped trigonal prismatic", "donors": {"phosphoryl O of C₂H₆O₇P₂": 2, "H₂O": 5}, "the_ligands'_movable_protons_are_on": {"phosphoryl O": 2, "alcohol O": 1}, "free_energy_above_it_with_no_outer_waters_kJ_per_mol": {"ωB97M-V": 2.4, "PBE0-D3(BJ)": -7.4, "r²SCAN-D4": 0.6, "LC-ωPBE-D3(BJ)": -5.7}}], "B3LYP-D4_harmonic_wavenumbers_cm⁻¹": "15i 27 37 51 55 67 76 83 90 95 97 104 110 113 121 126 132 139 141 144 148 162 185 197 202 207 214 216 222 224 230 233 248 259 259 278 280 292 299 309 315 326 360 362 378 381 383 396 398 413 420 430 444 464 473 484 523 528 536 628 661 782 838 854 910 998 1027 1044 1088 1108 1132 1138 1182 1223 1295 1383 1432 1441 1558 1560 1564 1570 1575 1586 3041 3128 3141 3314 3706 3732 3744 3748 3755 3757 3758 3758 3815 3828 3834 3837 3837 3840", "B3LYP-D4_atoms_Å": "Ce 0.000 0.000 0.000; O -0.332 0.236 -2.417; P 0.792 0.336 -3.440; O 0.439 -0.532 -4.740; O 1.192 1.715 -3.852; C 2.195 -0.567 -2.629; C 3.484 -0.539 -3.439; O 2.357 0.066 -1.337; P 1.612 -2.280 -2.226; O 0.800 -2.156 -0.954; O 2.925 -3.159 -1.927; O 0.969 -2.861 -3.448; H 3.351 -1.071 -4.392; H 4.299 -1.018 -2.879; H 3.767 0.501 -3.661; O -2.242 1.302 0.154; O -0.998 -1.136 2.150; O 0.068 1.631 2.069; O -2.015 -1.538 -0.712; O 0.704 2.464 -0.644; O 1.988 -0.727 1.512; H -3.051 0.801 -0.034; H 1.740 -0.988 2.413; H -2.501 -1.906 0.042; H -1.961 -1.050 2.234; H 0.047 3.138 -0.409; H -1.565 -2.298 -1.117; H 0.870 2.169 2.154; H 2.759 0.944 -1.446; H -0.825 -2.089 2.209; H 3.328 -2.989 -1.058; H -2.400 1.743 1.004; H 0.457 -1.498 -4.506; H 2.448 -1.496 1.140; H 0.815 2.544 -1.608; H 0.000 1.140 2.903", "forms_compared_with_outer_waters": {"about": "Each is from its own search, and as DFT left it. Their free energies are by ωB97M-V and B3LYP-D4's vibrations, since the learned potential's were in doubt here.", "forms": [{"form": "[Ce(C₂H₆O₇P₂)(H₂O)₆]⁺", "spin": "doublet", "shape": "capped square antiprismatic", "donors": {"phosphoryl O of C₂H₆O₇P₂": 2, "alcohol OH of C₂H₆O₇P₂": 1, "H₂O": 6}, "the_ligands'_movable_protons_are_on": {"phosphoryl O": 2, "alcohol O, bound to the centre": 1}, "free_energy_kJ_per_mol": 0}, {"form": "[Ce(C₂H₆O₇P₂)(H₂O)₆]⁺", "spin": "doublet", "shape": "square antiprismatic", "donors": {"phosphoryl O of C₂H₆O₇P₂": 2, "H₂O": 6}, "the_ligands'_movable_protons_are_on": {"phosphoryl O": 2, "alcohol O": 1}, "free_energy_kJ_per_mol": 17}]}, "its_clusters_with_outer_waters": [{"hydrogen_bonds_given_to_the_outer_waters": 14, "hydrogen_bonds_taken_from_them": 10, "ωB97M-V_charge_on_them_e": 0.27, "B3LYP-D4_bonds_to_the_centre_Å": {"phosphoryl O of C₂H₆O₇P₂": [2.473, 2.518], "alcohol OH of C₂H₆O₇P₂": [2.747], "H₂O": [2.539, 2.604, 2.638, 2.638, 2.66, 2.715]}, "ωB97M-V_chemical_potential_less_that_with_no_outer_waters_kJ_per_mol": -49.8}], "the_first_cluster's_B3LYP-D4_atoms_Å": "Ce 0.000 0.000 0.000; O -0.074 0.145 -2.513; P 1.119 0.403 -3.419; O 1.108 -0.586 -4.674; O 1.270 1.808 -3.934; C 2.574 -0.100 -2.386; C 3.915 0.177 -3.059; O 2.420 0.615 -1.147; P 2.377 -1.878 -1.922; O 1.345 -1.910 -0.812; O 3.765 -2.387 -1.356; O 2.039 -2.649 -3.178; H 4.035 -0.451 -3.953; H 4.736 -0.044 -2.362; H 3.982 1.230 -3.365; O -2.561 0.616 0.136; O -0.679 -1.632 1.959; O -0.271 1.579 2.193; O -1.580 -1.802 -1.021; O -0.183 2.480 -0.512; O 2.074 -0.207 1.652; H -2.740 0.903 -0.794; H 1.751 -0.279 2.574; H -2.179 -2.273 -0.422; H -1.645 -1.808 1.852; H 0.416 3.055 0.009; H -1.230 -2.461 -1.669; H 0.363 2.327 2.089; H 2.581 1.583 -1.303; H -0.203 -2.475 1.779; H 3.798 -2.426 -0.351; H -2.742 1.396 0.715; H 1.332 -1.507 -4.382; H 2.653 -0.992 1.515; H -0.327 2.896 -1.395; H -0.001 1.088 2.998; O 1.442 3.585 1.402; H 1.542 4.462 1.801; H 2.330 3.144 1.451; O -2.580 1.264 -2.548; H -1.723 0.783 -2.637; H -2.308 2.189 -2.686; O 2.894 -5.268 -3.458; H 2.610 -4.333 -3.343; H 3.497 -5.428 -2.717; O 0.552 -0.335 3.977; H -0.018 -0.960 3.468; H 0.523 -0.604 4.906; O 3.587 -2.502 1.279; H 2.841 -3.126 1.435; H 4.310 -2.770 1.867; O -2.757 2.654 1.943; H -3.340 2.444 2.688; H -1.863 2.324 2.207; O -3.317 -1.748 1.293; H -3.250 -0.848 0.893; H -4.072 -1.724 1.899; O 3.659 2.045 1.476; H 4.168 2.111 2.298; H 3.146 1.204 1.556; O -0.621 -3.482 -2.964; H -0.635 -4.426 -2.747; H 0.332 -3.260 -3.070; O -0.700 3.454 -3.010; H 0.004 2.922 -3.460; H -0.494 4.381 -3.202; O 2.736 3.202 -1.935; H 2.151 3.787 -1.429; H 2.218 2.951 -2.730; O 1.077 -3.638 1.207; H 1.130 -3.151 0.346; H 0.835 -4.550 0.988"}, {"species": "[Ce(C₂H₅O₇P₂)(H₂O)₆]", "spin": "doublet", "spins_tried": ["doublet"], "ωB97M-V_⟨S²⟩": 0.75, "coordination_number": 8, "shape": "dodecahedral", "bonds_to_the_centre": [{"donor": "phosphoryl O of C₂H₅O₇P₂", "B3LYP-D4_lengths_Å": [2.346, 2.382], "ωB97M-V_bond_orders": [0.57, 0.51]}, {"donor": "H₂O", "B3LYP-D4_lengths_Å": [2.615, 2.62, 2.625, 2.636, 2.639, 2.643], "ωB97M-V_bond_orders": [0.28, 0.28, 0.27, 0.28, 0.26, 0.26]}], "ωB97M-V_charges_e": {"Ce": 1.42, "C₂H₅O₇P₂": -2.18, "H₂O, on average": 0.13}, "ωB97M-V_spin_on_the_centre": 1.01, "the_ligands'_movable_protons_are_on": {"alcohol O": 1, "phosphoryl O": 1}, "most_positive_proton": {"on": "O", "ωB97M-V_charge_e": 0.427, "B3LYP-D4_bond_length_Å": 0.97}, "ωB97M-V_levels_eV": {"highest filled": -8.599, "lowest empty": 0.394}, "ωB97M-V_dipole_D": 32.05, "ωB97M-V_SMD_solvation_energy_kJ_per_mol": -483.0, "B3LYP-D4_zero_point_energy_kJ_per_mol": 629.6, "symmetry_number": 1.0, "searched": {"relaxations by the learned potential": 1148, "constitutions ranked by DFT": 133, "forms that DFT began to relax": 30}, "other_forms": [{"form": "[Ce(C₂H₅O₇P₂)(H₂O)₇]", "spin": "doublet", "shape": "capped square antiprismatic", "donors": {"phosphoryl O of C₂H₅O₇P₂": 2, "H₂O": 7}, "the_ligands'_movable_protons_are_on": {"alcohol O": 1, "phosphoryl O": 1}, "free_energy_above_it_with_no_outer_waters_kJ_per_mol": {"ωB97M-V": 15.7, "PBE0-D3(BJ)": 18.7, "r²SCAN-D4": 14.9, "LC-ωPBE-D3(BJ)": 23.0}}, {"form": "[Ce(C₂H₅O₇P₂)(H₂O)₅]", "spin": "doublet", "shape": "capped trigonal prismatic", "donors": {"phosphoryl O of C₂H₅O₇P₂": 2, "H₂O": 5}, "the_ligands'_movable_protons_are_on": {"alcohol O": 1, "phosphoryl O": 1}, "free_energy_above_it_with_no_outer_waters_kJ_per_mol": {"ωB97M-V": 2.8, "PBE0-D3(BJ)": -2.5, "r²SCAN-D4": 5.5, "LC-ωPBE-D3(BJ)": -3.4}}], "B3LYP-D4_harmonic_wavenumbers_cm⁻¹": "28 38 52 64 71 75 82 92 95 103 108 115 117 123 131 140 149 158 167 186 190 193 197 209 217 222 222 227 235 244 250 253 258 281 286 294 298 301 323 330 343 352 357 375 378 396 397 419 429 462 475 482 518 521 532 547 632 774 786 815 835 894 913 948 991 1026 1079 1089 1119 1128 1156 1249 1292 1380 1436 1442 1561 1563 1571 1572 1601 1610 3036 3101 3119 3142 3189 3363 3743 3752 3758 3759 3760 3810 3812 3832 3835 3839 3840", "B3LYP-D4_atoms_Å": "Ce 0.000 0.000 0.000; O -1.747 0.745 -1.377; P -2.788 1.880 -1.236; O -3.758 1.929 -2.390; O -2.079 3.215 -0.934; C -3.729 1.487 0.334; C -5.020 2.303 0.410; O -4.040 0.075 0.297; P -2.665 1.811 1.819; O -1.367 1.024 1.661; O -3.410 1.573 3.094; O -2.340 3.380 1.686; H -4.810 3.382 0.387; H -5.564 2.078 1.341; H -5.667 2.057 -0.444; O -1.966 -1.701 0.324; O 0.575 -2.279 -1.146; O 0.460 2.566 -0.388; O 2.375 0.695 0.876; O 0.670 -1.577 2.007; O 1.373 0.404 -2.222; H -4.700 -0.122 0.981; H -2.144 3.566 0.720; H -2.755 -1.102 0.350; H -1.937 -2.127 1.194; H 0.920 -2.250 -2.052; H -0.204 -2.856 -1.186; H -0.449 2.915 -0.611; H 0.717 3.018 0.429; H 2.982 -0.033 1.083; H 2.875 1.289 0.295; H 0.278 -1.294 2.848; H 0.379 -2.497 1.894; H 0.944 0.065 -3.023; H 1.412 1.366 -2.345", "forms_compared_with_outer_waters": {"about": "Each is from its own search, and as DFT left it. Their free energies are by ωB97M-V and B3LYP-D4's vibrations, since the learned potential's were in doubt here.", "forms": [{"form": "[Ce(C₂H₅O₇P₂)(H₂O)₆]", "spin": "doublet", "shape": "dodecahedral", "donors": {"phosphoryl O of C₂H₅O₇P₂": 2, "H₂O": 6}, "the_ligands'_movable_protons_are_on": {"alcohol O": 1, "phosphoryl O": 1}, "free_energy_kJ_per_mol": 0}, {"form": "[Ce(C₂H₅O₇P₂)(H₂O)₆]", "spin": "doublet", "shape": "square antiprismatic", "donors": {"phosphoryl O of C₂H₅O₇P₂": 2, "H₂O": 6}, "the_ligands'_movable_protons_are_on": {"alcohol O": 1, "phosphoryl O": 1}, "free_energy_kJ_per_mol": 11}]}, "its_clusters_with_outer_waters": [{"hydrogen_bonds_given_to_the_outer_waters": 9, "hydrogen_bonds_taken_from_them": 9, "ωB97M-V_charge_on_them_e": 0.05, "B3LYP-D4_bonds_to_the_centre_Å": {"phosphoryl O of C₂H₅O₇P₂": [2.391, 2.41], "H₂O": [2.586, 2.602, 2.616, 2.641, 2.641, 2.655]}, "ωB97M-V_chemical_potential_less_that_with_no_outer_waters_kJ_per_mol": -28.9}], "the_first_cluster's_B3LYP-D4_atoms_Å": "Ce 0.000 0.000 0.000; O -1.851 0.720 -1.332; P -3.025 1.704 -1.125; O -3.970 1.724 -2.306; O -2.497 3.084 -0.700; C -3.939 1.057 0.372; C -5.308 1.728 0.513; O -4.093 -0.358 0.182; P -2.905 1.376 1.879; O -1.540 0.740 1.700; O -3.627 0.975 3.143; O -2.758 2.977 1.902; H -5.216 2.821 0.586; H -5.825 1.364 1.414; H -5.925 1.488 -0.365; O -1.804 -1.847 0.145; O 0.935 -2.264 -0.877; O 0.113 2.633 -0.174; O 2.306 0.907 0.838; O 0.769 -1.570 1.979; O 1.247 0.454 -2.299; H -4.492 -0.769 0.991; H -2.591 3.281 0.958; H -2.637 -1.320 0.070; H -1.883 -2.282 1.025; H 1.849 -2.093 -1.198; H 0.422 -2.537 -1.680; H -0.822 2.925 -0.335; H 0.408 2.995 0.697; H 2.891 0.188 1.189; H 2.826 1.387 0.176; H 0.302 -1.467 2.849; H 0.549 -2.466 1.678; H 0.592 0.243 -2.998; H 1.465 1.414 -2.408; O -4.767 -1.483 2.609; H -3.975 -2.063 2.663; H -4.450 -0.632 2.990; O 1.676 3.131 -2.311; H 2.566 3.402 -2.040; H 1.141 3.105 -1.477; O -3.290 0.992 -4.822; H -4.001 0.412 -5.134; H -3.557 1.253 -3.899; O -0.779 3.271 4.046; H -1.047 2.440 4.499; H -1.460 3.385 3.356; O -1.091 -0.282 -3.679; H -1.759 0.059 -4.314; H -1.432 0.065 -2.811; O -0.588 -2.876 -3.065; H -0.099 -3.291 -3.791; H -0.813 -1.965 -3.389; O 1.284 3.210 2.215; H 0.613 3.112 2.933; H 1.682 2.330 2.072; O -1.781 0.847 5.098; H -2.552 0.873 4.469; H -2.162 0.860 5.989; O -2.330 -2.872 2.673; H -2.271 -3.819 2.867; H -1.742 -2.426 3.330; O -0.613 -1.458 4.297; H -0.208 -1.899 5.058; H -1.015 -0.618 4.645; O 3.498 -1.283 1.867; H 2.561 -1.526 2.057; H 3.918 -1.176 2.733; O 3.341 -1.283 -1.899; H 3.865 -0.936 -1.161; H 2.699 -0.565 -2.114"}], "run_times": ["a search by a learned potential (OrbMol-v2, with a cheap continuum), with single points by B3LYP-D4 in C-PCM water in PySCF, 2 runs (41 to 42 atoms): 2,082 to 2,830 s each on 16 vCPUs (AMD EPYC).", "relaxation of the likeliest forms by B3LYP-D4 in C-PCM water, in PySCF, 10 runs (32 to 42 atoms): 741 to 8,492 s each on 32 vCPUs (AMD EPYC, Intel Xeon).", "a search by a learned potential (OrbMol-v2, with a cheap continuum), with single points and forces by B3LYP-D4 in C-PCM water in PySCF, 4 runs (41 to 42 atoms): 3,927 to 5,152 s each on 16 vCPUs (AMD EPYC, Intel Xeon).", "a search by a learned potential (OrbMol-v2, with a cheap continuum and a closed-shell stand-in for the centre), with single points by B3LYP-D4 in C-PCM water in PySCF, 2 runs (41 to 42 atoms): 4,654 to 4,992 s each on 16 vCPUs (AMD EPYC, Intel Xeon).", "a search by a learned potential (OrbMol-v2, with a cheap continuum and a closed-shell stand-in for the centre), with single points and forces by B3LYP-D4 in C-PCM water in PySCF (42 atoms): 4,544 s on 16 vCPUs (AMD EPYC).", "a search by a learned potential (OrbMol-v2, with a cheap continuum), with single points by B3LYP-D4 in C-PCM water in PySCF (3 atoms): 18 s on 8 vCPUs (AMD EPYC).", "relaxation of the likeliest forms by B3LYP-D4 in C-PCM water, in PySCF (3 atoms): 17 s on 4 vCPUs (AMD EPYC).", "vibrations by B3LYP-D4 in C-PCM water, in PySCF (3 atoms): 5 s on 4 vCPUs (AMD EPYC).", "def2-TZVPD single points in PySCF, in four functionals in SMD water, and in ωB97M-V also in C-PCM and a vacuum (3 atoms): 11 s on 4 vCPUs (AMD EPYC).", "def2-TZVPD single points in PySCF, in four functionals in SMD water, and in ωB97M-V also in C-PCM and a vacuum, 21 runs (32 to 42 atoms): 1,295 to 2,752 s each on 16 vCPUs (AMD EPYC, Intel Xeon).", "def2-TZVPD single points in PySCF, in four functionals in SMD water, and in ωB97M-V also in C-PCM and a vacuum, 4 runs (29 to 30 atoms): 2,042 to 2,752 s each on 8 vCPUs (AMD EPYC, Intel Xeon).", "vibrations by B3LYP-D4 in C-PCM water, in PySCF, 18 runs (32 to 38 atoms): 1,212 to 2,702 s each on 32 vCPUs (AMD EPYC, Intel Xeon).", "relaxation of the likeliest forms by B3LYP-D4 in C-PCM water, in PySCF (33 atoms): 1,090 s on 16 vCPUs (Intel Xeon).", "a search of outer waters by a learned potential (OrbMol-v2, with a cheap continuum), 4 runs (71 to 74 atoms): 1,617 to 2,493 s each on 32 vCPUs (AMD EPYC).", "relaxation with outer waters by B3LYP-D4 in C-PCM water, in PySCF, 8 runs (71 to 74 atoms): 2,887 to 5,587 s each on 32 vCPUs (AMD EPYC, Intel Xeon).", "a search of outer waters by a learned potential (OrbMol-v2, with a cheap continuum), with a closed-shell stand-in for the centre, 4 runs (71 to 74 atoms): 1,712 to 2,670 s each on 32 vCPUs (AMD EPYC, Intel Xeon).", "def2-TZVPD single points in PySCF, in three functionals in SMD water, 4 runs (71 to 74 atoms): 2,046 to 2,339 s each on 60 vCPUs (Intel Xeon).", "vibrations with outer waters by B3LYP-D4 in C-PCM water, in PySCF, 45 runs (71 to 74 atoms): 3,071 to 7,294 s each on 32 vCPUs (AMD EPYC, Intel Xeon).", "a search by a learned potential, with no result as it passed its time limit: 5,404 s on 16 vCPUs (AMD EPYC).", "a search by a learned potential (OrbMol-v2, with a cheap continuum and a closed-shell stand-in for the centre), with single points and forces by B3LYP-D4 in C-PCM water in PySCF (41 atoms): 4,925 s on 32 vCPUs (Intel Xeon)."]}